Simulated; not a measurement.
{"material": "amorphous P₀.₇Sn₀.₃O₂.₃₅ on InP", "family": "amorphous insulators on silicon, germanium and other cubic channels", "design": {"channel": "InP", "host": "P", "guest": "Sn", "share": 0.3, "nitrogen": 0}, "what": "one periodic stack of amorphous P₀.₇Sn₀.₃O₂.₃₅ and InP(001), with two interfaces", "formula": "In48Sn14O120P72", "method": "A stack is periodic, with two abrupt interfaces on InP(001), and has no native oxide, interlayer, hydrogen or fixed charge. Both of the channel's faces end in In. The insulator has just enough extra anions to take the electrons of the faces' cut bonds. The insulator was melted and quenched between the faces by the learned potential PET-MAD, with every mass set to 25 u, under restraints that keep the channel whole, its back bonds free of anions, the anions apart and the film unpolarised. Then r²SCAN relaxed it for up to about eight steps at one k-point, with the channel's inner planes held, and lined up the two sides by the potentials at their atoms. The insulator's edges are medians over 6 cells of the glass alone, which PET-MAD quenched and r²SCAN relaxed. They are from PBE0 with 1/ε∞ of exact exchange, in one snapshot of PET-MAD's zero-point and 300 K vibrations. The channel's edges are HSE06's at r²SCAN's lattice, with the valence edge raised as spin–orbit coupling raises r²SCAN's. The code is our DFT code, but for the channel's lattice and spin–orbit shift and the glass's ε∞, which are VASP's.", "check_against_measurements": {"summary": "This method failed its check, against internal photoemission from one group on 12 channels and photoemission from seven groups on silicon. Between channels, a change in the insulator's conduction edge over the channel's valence edge was 0.68 eV off (root mean square), where 0.5 was allowed and predicting no change gives 0.70. A change of insulator was 0.69 eV off for electrons, against 0.64, and 0.87 for holes, against 0.92. Without silica, both were about twice as far off as predicting no change. Against internal photoemission, the conduction edges of insulators other than silica lay 0.5 eV too low on silicon, on average, and 0.5 eV too high on germanium. Barriers for holes were 0.7 eV too high on average, and Al₂O₃'s and HfO₂'s on silicon 0.9 to 2.3 eV too high. Nine of the alloy channels weren't compared, SiGe among them. The channel's gap, which the barrier for electrons subtracts, is unchecked, as are the density, the permittivity and the bonds.", "properties": {}}, "caveats": ["The potential feels no long-range field, and it sets where the ions near the interface end up, and so the interface's dipole. Melting eight pairs again in r²SCAN moved their mean barriers by up to 0.7 eV, and the standard errors leave that out.", "A stack has a gap if r²SCAN gives it over 0.3 eV at its one k-point. The others are averaged in, and the mean is unsound if they are the majority.", "By our own rule, a cell is partly crystallised if its cations' strongest Bragg peak is over half a perfect crystal's. Glassy ones have 0.15 to 0.4 of it, and some lie between.", "The hybrid's gaps of these glasses can miss those of real films by about 2 eV either way. Silica's is 9.9 eV against a measured 8.9 (Afanas'ev and Stesmans, 2000)."], "this_stack": {"electron_barrier_ev": null, "hole_barrier_ev": null, "r2scan_gap_at_one_k_point_ev": 0.02}, "mean_of_all_stacks": {"electron_barrier_ev": null, "hole_barrier_ev": null, "percent_with_a_gap": 20.0}, "partly_crystallised": false, "strongest_bragg_peak_of_the_cations": 0.172, "mean_atom_of_the_channel_faces": {"bonds_to_insulator_anions": 2.688, "bonds_to_insulator_cations": 0.312, "bonds_along_the_face": 0.0, "share_with_under_four_bonds": 0.0}, "largest_force_left_ev_angstrom": 0.123, "quench_ps": 14.4, "structure_from_learned_potential": {"lattice_angstrom": [[11.81, 0.0, 0.0], [0.0, 11.81, 0.0], [0.0, 0.0, 37.644]], "sites_fractional": [["In", 0.0052, 0.0219, 0.3921], ["In", 0.2844, 0.2567, 0.3953], ["In", 0.9782, 0.4553, 0.3861], ["In", 0.2445, 0.7586, 0.3946], ["In", 0.554, 0.0214, 0.3981], ["In", 0.7432, 0.2685, 0.384], ["In", 0.4953, 0.5131, 0.3861], ["In", 0.7453, 0.7281, 0.3879], ["P", 0.1361, 0.3603, 0.3521], ["P", 0.3946, 0.1184, 0.3547], ["P", 0.1289, 0.8868, 0.354], ["P", 0.3591, 0.6336, 0.352], ["P", 0.6198, 0.392, 0.3455], ["P", 0.8723, 0.1309, 0.3514], ["P", 0.6288, 0.8738, 0.3527], ["P", 0.8888, 0.6228, 0.3523], ["In", 0.0023, 0.2501, 0.3126], ["In", 0.2599, 0.0063, 0.315], ["In", 0.0067, 0.7574, 0.3145], ["In", 0.2452, 0.4976, 0.3135], ["In", 0.4998, 0.2502, 0.3132], ["In", 0.7506, 0.9989, 0.3136], ["In", 0.4978, 0.7529, 0.3143], ["In", 0.7583, 0.508, 0.3121], ["P", 0.125, 0.125, 0.2745], ["P", 0.375, 0.375, 0.2745], ["P", 0.125, 0.625, 0.2745], ["P", 0.375, 0.875, 0.2745], ["P", 0.625, 0.125, 0.2745], ["P", 0.875, 0.375, 0.2745], ["P", 0.625, 0.625, 0.2745], ["P", 0.875, 0.875, 0.2745], ["In", 0.0, 0.0, 0.2353], ["In", 0.25, 0.25, 0.2353], ["In", 0.0, 0.5, 0.2353], ["In", 0.25, 0.75, 0.2353], ["In", 0.5, 0.0, 0.2353], ["In", 0.75, 0.25, 0.2353], ["In", 0.5, 0.5, 0.2353], ["In", 0.75, 0.75, 0.2353], ["P", 0.125, 0.375, 0.1961], ["P", 0.375, 0.125, 0.1961], ["P", 0.125, 0.875, 0.1961], ["P", 0.375, 0.625, 0.1961], ["P", 0.625, 0.375, 0.1961], ["P", 0.875, 0.125, 0.1961], ["P", 0.625, 0.875, 0.1961], ["P", 0.875, 0.625, 0.1961], ["In", 0.0, 0.25, 0.1569], ["In", 0.25, 0.0, 0.1569], ["In", 0.0, 0.75, 0.1569], ["In", 0.25, 0.5, 0.1569], ["In", 0.5, 0.25, 0.1569], ["In", 0.75, 0.0, 0.1569], ["In", 0.5, 0.75, 0.1569], ["In", 0.75, 0.5, 0.1569], ["P", 0.125, 0.125, 0.1176], ["P", 0.375, 0.375, 0.1176], ["P", 0.125, 0.625, 0.1176], ["P", 0.375, 0.875, 0.1176], ["P", 0.625, 0.125, 0.1176], ["P", 0.875, 0.375, 0.1176], ["P", 0.625, 0.625, 0.1176], ["P", 0.875, 0.875, 0.1176], ["In", 0.0033, 0.0021, 0.0809], ["In", 0.2464, 0.2532, 0.0759], ["In", 0.0013, 0.4967, 0.0773], ["In", 0.2576, 0.7438, 0.0796], ["In", 0.5017, 0.0012, 0.0784], ["In", 0.7333, 0.2632, 0.0776], ["In", 0.5055, 0.4951, 0.0746], ["In", 0.7516, 0.7416, 0.0771], ["P", 0.1118, 0.3739, 0.034], ["P", 0.3903, 0.1371, 0.0405], ["P", 0.1432, 0.8882, 0.045], ["P", 0.3641, 0.6156, 0.0372], ["P", 0.6382, 0.3906, 0.0327], ["P", 0.8744, 0.1324, 0.0473], ["P", 0.6216, 0.866, 0.0378], ["P", 0.8771, 0.6174, 0.0361], ["In", 0.948, 0.267, 0.9992], ["In", 0.271, 0.0042, 0.0026], ["In", 0.025, 0.752, 0.0124], ["In", 0.2405, 0.4866, 0.9905], ["In", 0.4865, 0.2851, 0.9936], ["In", 0.7769, 0.9844, 0.0115], ["In", 0.4714, 0.7569, 0.0008], ["In", 0.7955, 0.5438, 0.9743], ["O", 0.5567, 0.8176, 0.6003], ["O", 0.2171, 0.4286, 0.8703], ["O", 0.6601, 0.4024, 0.9081], ["P", 0.4996, 0.2663, 0.4324], ["O", 0.1679, 0.1289, 0.4769], ["P", 0.797, 0.9148, 0.4338], ["O", 0.6113, 0.072, 0.7062], ["O", 0.1014, 0.3458, 0.4838], ["O", 0.7507, 0.1121, 0.9759], ["P", 0.496, 0.2123, 0.8204], ["P", 0.1235, 0.0942, 0.5154], ["O", 0.8324, 0.5336, 0.8199], ["O", 0.9142, 0.8919, 0.9848], ["P", 0.1501, 0.663, 0.474], ["O", 0.0564, 0.6281, 0.5557], ["P", 0.1805, 0.8165, 0.7415], ["O", 0.0795, 0.5833, 0.8859], ["O", 0.2322, 0.3793, 0.4329], ["O", 0.9038, 0.2664, 0.5358], ["O", 0.5411, 0.7302, 0.4685], ["O", 0.1671, 0.1225, 0.4113], ["O", 0.7595, 0.1595, 0.9122], ["O", 0.6089, 0.6395, 0.4079], ["O", 0.0635, 0.8294, 0.8151], ["O", 0.5279, 0.5968, 0.585], ["O", 0.7332, 0.9823, 0.8635], ["O", 0.5988, 0.1973, 0.4136], ["O", 0.5879, 0.2225, 0.9504], ["O", 0.1791, 0.8298, 0.5766], ["P", 0.5798, 0.6533, 0.9295], ["Sn", 0.6419, 0.9008, 0.8981], ["O", 0.0069, 0.4521, 0.6813], ["O", 0.9564, 0.9031, 0.8679], ["O", 0.6091, 0.0197, 0.9349], ["O", 0.1093, 0.0859, 0.8021], ["P", 0.4698, 0.9815, 0.7898], ["P", 0.9699, 0.4647, 0.718], ["O", 0.3571, 0.8084, 0.4335], ["O", 0.7518, 0.0421, 0.7564], ["O", 0.8473, 0.395, 0.7222], ["Sn", 0.3669, 0.8675, 0.9226], ["O", 0.6602, 0.5487, 0.4645], ["O", 0.1891, 0.4628, 0.5455], ["P", 0.7768, 0.3351, 0.7518], ["O", 0.3994, 0.7457, 0.5583], ["O", 0.8558, 0.3588, 0.9627], ["Sn", 0.1426, 0.7544, 0.6241], ["O", 0.392, 0.9493, 0.6781], ["O", 0.1597, 0.1397, 0.9228], ["O", 0.6833, 0.2741, 0.5299], ["O", 0.4616, 0.3951, 0.8793], ["O", 0.4521, 0.7649, 0.6967], ["O", 0.2274, 0.7327, 0.4971], ["O", 0.833, 0.3265, 0.8614], ["O", 0.7231, 0.0132, 0.4228], ["Sn", 0.5328, 0.9224, 0.7106], ["O", 0.331, 0.2488, 0.912], ["O", 0.0319, 0.3779, 0.9022], ["O", 0.9505, 0.4935, 0.5169], ["P", 0.5894, 0.5716, 0.5481], ["O", 0.743, 0.8011, 0.4391], ["Sn", 0.3296, 0.2998, 0.8616], ["P", 0.1237, 0.5244, 0.5756], ["O", 0.8433, 0.293, 0.7842], ["O", 0.2405, 0.8098, 0.7043], ["O", 0.8037, 0.1354, 0.4956], ["P", 0.3525, 0.824, 0.6791], ["O", 0.0647, 0.1443, 0.9821], ["O", 0.799, 0.7311, 0.9664], ["O", 0.3818, 0.8951, 0.4978], ["O", 0.5045, 0.9578, 0.4468], ["P", 0.9478, 0.8499, 0.8318], ["O", 0.8562, 0.9502, 0.4713], ["P", 0.0814, 0.0704, 0.9496], ["P", 0.1265, 0.4637, 0.8974], ["O", 0.6251, 0.4808, 0.8468], ["O", 0.8959, 0.7259, 0.8395], ["O", 0.7012, 0.5098, 0.545], ["O", 0.5487, 0.3248, 0.4646], ["O", 0.8228, 0.0959, 0.6937], ["O", 0.1889, 0.5831, 0.6039], ["P", 0.9619, 0.6196, 0.5252], ["O", 0.4756, 0.7198, 0.9441], ["O", 0.8842, 0.8107, 0.7385], ["O", 0.625, 0.5875, 0.9609], ["O", 0.1427, 0.6982, 0.4356], ["O", 0.1842, 0.2155, 0.8497], ["O", 0.8538, 0.5479, 0.9232], ["P", 0.8741, 0.8211, 0.9512], ["O", 0.1967, 0.5376, 0.4761], ["O", 0.3665, 0.9548, 0.8133], ["Sn", 0.7396, 0.3794, 0.8212], ["O", 0.9827, 0.7781, 0.9333], ["O", 0.1837, 0.5001, 0.9337], ["O", 0.9483, 0.6578, 0.7809], ["Sn", 0.1964, 0.9352, 0.8039], ["P", 0.5169, 0.735, 0.5749], ["O", 0.599, 0.7043, 0.5408], ["P", 0.5622, 0.6248, 0.4492], ["P", 0.6753, 0.1313, 0.9432], ["P", 0.7333, 0.1039, 0.7203], ["O", 0.4842, 0.8696, 0.8861], ["O", 0.9955, 0.0552, 0.5072], ["O", 0.0346, 0.4579, 0.7511], ["O", 0.4046, 0.304, 0.8115], ["P", 0.3945, 0.9037, 0.4577], ["O", 0.9923, 0.1284, 0.8585], ["O", 0.8652, 0.6927, 0.5305], ["O", 0.4312, 0.9607, 0.7515], ["O", 0.0283, 0.6682, 0.4895], ["O", 0.4507, 0.348, 0.4035], ["O", 0.1233, 0.1971, 0.5385], ["O", 0.6541, 0.8293, 0.7289], ["P", 0.113, 0.1098, 0.843], ["O", 0.4882, 0.116, 0.7907], ["O", 0.1345, 0.6553, 0.9803], ["O", 0.9722, 0.053, 0.9297], ["O", 0.1389, 0.9353, 0.7491], ["O", 0.0332, 0.4328, 0.5844], ["O", 0.5108, 0.5055, 0.5228], ["O", 0.7965, 0.3472, 0.4818], ["O", 0.2503, 0.7832, 0.7736], ["O", 0.744, 0.7136, 0.7925], ["Sn", 0.8721, 0.0425, 0.887], ["O", 0.3748, 0.8855, 0.9756], ["P", 0.845, 0.6522, 0.8082], ["O", 0.8915, 0.8946, 0.4063], ["P", 0.5739, 0.4534, 0.8833], ["O", 0.2424, 0.7707, 0.9079], ["P", 0.2946, 0.139, 0.9284], ["O", 0.3041, 0.0033, 0.4461], ["O", 0.8674, 0.9101, 0.8064], ["P", 0.7988, 0.2622, 0.5125], ["O", 0.338, 0.0324, 0.9105], ["O", 0.3821, 0.4056, 0.9758], ["O", 0.6906, 0.4174, 0.7684], ["O", 0.0976, 0.9531, 0.4418], ["O", 0.712, 0.2368, 0.7324], ["O", 0.6175, 0.2518, 0.819], ["O", 0.1899, 0.9944, 0.5268], ["O", 0.8379, 0.3872, 0.405], ["O", 0.4009, 0.1886, 0.4391], ["O", 0.4585, 0.5511, 0.4397], ["Sn", 0.7425, 0.8777, 0.7699], ["Sn", 0.2759, 0.8368, 0.5367], ["O", 0.8094, 0.9013, 0.9257], ["O", 0.9141, 0.6071, 0.7175], ["O", 0.5331, 0.5741, 0.8996], ["O", 0.1481, 0.965, 0.9596], ["P", 0.9037, 0.0719, 0.4772], ["P", 0.1414, 0.4303, 0.4558], ["O", 0.0808, 0.7279, 0.7336], ["Sn", 0.0481, 0.36, 0.5346], ["Sn", 0.8491, 0.3907, 0.9085], ["P", 0.1826, 0.0465, 0.444], ["O", 0.6606, 0.7341, 0.9104], ["O", 0.9432, 0.126, 0.4439], ["O", 0.1734, 0.9993, 0.8556], ["O", 0.4537, 0.1652, 0.8557], ["P", 0.9506, 0.7038, 0.7415], ["O", 0.3109, 0.7793, 0.6439], ["O", 0.3214, 0.1424, 0.9677], ["O", 0.0445, 0.4832, 0.4357], ["Sn", 0.1225, 0.6784, 0.9283], ["Sn", 0.6432, 0.4204, 0.4978], ["O", 0.5804, 0.9224, 0.7986]]}, "structure_after_r2scan": {"lattice_angstrom": [[11.81, 0.0, 0.0], [0.0, 11.81, 0.0], [0.0, 0.0, 37.644]], "sites_fractional": [["In", 0.0025, 0.0205, 0.3945], ["In", 0.2796, 0.2548, 0.3972], ["In", 0.9741, 0.4567, 0.3879], ["In", 0.2399, 0.7563, 0.3968], ["In", 0.5501, 0.022, 0.4009], ["In", 0.7412, 0.2666, 0.3863], ["In", 0.4913, 0.5122, 0.3875], ["In", 0.742, 0.7292, 0.3894], ["P", 0.1333, 0.3608, 0.3535], ["P", 0.3918, 0.1172, 0.3558], ["P", 0.1264, 0.8858, 0.3555], ["P", 0.3556, 0.633, 0.3531], ["P", 0.6183, 0.3909, 0.3469], ["P", 0.8705, 0.1294, 0.3529], ["P", 0.6243, 0.8746, 0.354], ["P", 0.8857, 0.6234, 0.3535], ["In", 0.0007, 0.2488, 0.3135], ["In", 0.2579, 0.0044, 0.3157], ["In", 0.0061, 0.7565, 0.315], ["In", 0.2439, 0.4959, 0.3139], ["In", 0.4984, 0.2483, 0.314], ["In", 0.7489, 0.9972, 0.3143], ["In", 0.4962, 0.7512, 0.315], ["In", 0.7569, 0.5064, 0.3127], ["P", 0.125, 0.125, 0.2745], ["P", 0.375, 0.375, 0.2745], ["P", 0.125, 0.625, 0.2745], ["P", 0.375, 0.875, 0.2745], ["P", 0.625, 0.125, 0.2745], ["P", 0.875, 0.375, 0.2745], ["P", 0.625, 0.625, 0.2745], ["P", 0.875, 0.875, 0.2745], ["In", 0.0, 0.0, 0.2353], ["In", 0.25, 0.25, 0.2353], ["In", 0.0, 0.5, 0.2353], ["In", 0.25, 0.75, 0.2353], ["In", 0.5, 0.0, 0.2353], ["In", 0.75, 0.25, 0.2353], ["In", 0.5, 0.5, 0.2353], ["In", 0.75, 0.75, 0.2353], ["P", 0.125, 0.375, 0.1961], ["P", 0.375, 0.125, 0.1961], ["P", 0.125, 0.875, 0.1961], ["P", 0.375, 0.625, 0.1961], ["P", 0.625, 0.375, 0.1961], ["P", 0.875, 0.125, 0.1961], ["P", 0.625, 0.875, 0.1961], ["P", 0.875, 0.625, 0.1961], ["In", 0.0, 0.25, 0.1569], ["In", 0.25, 0.0, 0.1569], ["In", 0.0, 0.75, 0.1569], ["In", 0.25, 0.5, 0.1569], ["In", 0.5, 0.25, 0.1569], ["In", 0.75, 0.0, 0.1569], ["In", 0.5, 0.75, 0.1569], ["In", 0.75, 0.5, 0.1569], ["P", 0.125, 0.125, 0.1176], ["P", 0.375, 0.375, 0.1176], ["P", 0.125, 0.625, 0.1176], ["P", 0.375, 0.875, 0.1176], ["P", 0.625, 0.125, 0.1176], ["P", 0.875, 0.375, 0.1176], ["P", 0.625, 0.625, 0.1176], ["P", 0.875, 0.875, 0.1176], ["In", 0.0013, 0.0039, 0.0808], ["In", 0.2451, 0.2546, 0.0762], ["In", 0.0009, 0.4978, 0.0777], ["In", 0.2566, 0.744, 0.08], ["In", 0.5034, 0.9995, 0.0789], ["In", 0.7347, 0.2621, 0.0789], ["In", 0.5021, 0.4958, 0.0752], ["In", 0.7492, 0.7443, 0.0772], ["P", 0.1118, 0.3754, 0.0349], ["P", 0.3886, 0.1346, 0.0416], ["P", 0.1395, 0.886, 0.0455], ["P", 0.3612, 0.6152, 0.0374], ["P", 0.6192, 0.3716, 0.0341], ["P", 0.8744, 0.1362, 0.0466], ["P", 0.6219, 0.8682, 0.0369], ["P", 0.872, 0.6154, 0.0371], ["In", 0.9486, 0.274, 0.9996], ["In", 0.2694, 0.9975, 0.0035], ["In", 0.0181, 0.7527, 0.0128], ["In", 0.2334, 0.4943, 0.9914], ["In", 0.4674, 0.2685, 0.9887], ["In", 0.7737, 0.9918, 0.0106], ["In", 0.4719, 0.7555, 0.0022], ["In", 0.8151, 0.552, 0.9723], ["O", 0.5645, 0.8064, 0.6065], ["O", 0.2519, 0.4216, 0.8741], ["O", 0.6975, 0.4274, 0.9101], ["P", 0.4952, 0.2662, 0.4338], ["O", 0.1596, 0.127, 0.4793], ["P", 0.7932, 0.912, 0.4358], ["O", 0.6131, 0.0756, 0.7017], ["O", 0.0929, 0.3406, 0.4861], ["O", 0.7431, 0.1219, 0.9761], ["P", 0.5162, 0.2049, 0.8218], ["P", 0.1159, 0.0913, 0.5175], ["O", 0.8295, 0.5392, 0.8179], ["O", 0.9113, 0.8981, 0.9856], ["P", 0.1483, 0.6564, 0.4765], ["O", 0.0491, 0.6216, 0.5587], ["P", 0.1737, 0.8269, 0.7384], ["O", 0.1024, 0.5708, 0.8808], ["O", 0.2266, 0.3724, 0.436], ["O", 0.8935, 0.2646, 0.5374], ["O", 0.5383, 0.7296, 0.4695], ["O", 0.165, 0.119, 0.4138], ["O", 0.7575, 0.159, 0.9115], ["O", 0.6063, 0.6379, 0.409], ["O", 0.0534, 0.8413, 0.8112], ["O", 0.5191, 0.5958, 0.5863], ["O", 0.7272, 0.982, 0.8644], ["O", 0.5965, 0.1983, 0.4161], ["O", 0.585, 0.2279, 0.9479], ["O", 0.1715, 0.8223, 0.5762], ["P", 0.5852, 0.6498, 0.9311], ["Sn", 0.6341, 0.9024, 0.8987], ["O", 0.9769, 0.4556, 0.675], ["O", 0.9492, 0.9054, 0.8659], ["O", 0.6054, 0.0216, 0.9359], ["O", 0.1135, 0.0989, 0.8022], ["P", 0.4704, 0.9855, 0.7865], ["P", 0.9504, 0.4737, 0.7124], ["O", 0.3521, 0.8102, 0.4352], ["O", 0.7405, 0.0475, 0.7551], ["O", 0.8271, 0.412, 0.7209], ["Sn", 0.3531, 0.8484, 0.9237], ["O", 0.6559, 0.548, 0.4659], ["O", 0.182, 0.455, 0.5489], ["P", 0.7673, 0.3409, 0.7505], ["O", 0.3994, 0.7623, 0.5643], ["O", 0.8692, 0.3728, 0.9606], ["Sn", 0.1322, 0.7484, 0.623], ["O", 0.3906, 0.95, 0.6736], ["O", 0.1624, 0.1404, 0.924], ["O", 0.674, 0.2734, 0.531], ["O", 0.4966, 0.3697, 0.8875], ["O", 0.4439, 0.7684, 0.6966], ["O", 0.2291, 0.7217, 0.4998], ["O", 0.8493, 0.3396, 0.8604], ["O", 0.7185, 0.0099, 0.425], ["Sn", 0.53, 0.9268, 0.7058], ["O", 0.3457, 0.2323, 0.9131], ["O", 0.054, 0.3681, 0.8983], ["O", 0.9453, 0.4904, 0.5185], ["P", 0.5808, 0.573, 0.5493], ["O", 0.7413, 0.7975, 0.4413], ["Sn", 0.3536, 0.2887, 0.8638], ["P", 0.1144, 0.5166, 0.5783], ["O", 0.8448, 0.3017, 0.7809], ["O", 0.2352, 0.8223, 0.7021], ["O", 0.7956, 0.1332, 0.4973], ["P", 0.348, 0.8252, 0.6764], ["O", 0.0622, 0.1523, 0.9819], ["O", 0.8082, 0.733, 0.9657], ["O", 0.3812, 0.8899, 0.5], ["O", 0.5011, 0.9576, 0.4494], ["P", 0.9392, 0.8569, 0.8289], ["O", 0.8499, 0.9474, 0.4736], ["P", 0.0788, 0.0745, 0.9502], ["P", 0.149, 0.457, 0.8958], ["O", 0.6314, 0.4755, 0.8481], ["O", 0.8926, 0.7303, 0.836], ["O", 0.6916, 0.5092, 0.5466], ["O", 0.54, 0.3258, 0.4664], ["O", 0.8283, 0.1031, 0.6949], ["O", 0.1776, 0.5746, 0.6075], ["P", 0.9575, 0.6161, 0.5271], ["O", 0.4784, 0.7078, 0.9469], ["O", 0.8786, 0.8178, 0.7372], ["O", 0.641, 0.586, 0.9613], ["O", 0.1414, 0.6924, 0.4382], ["O", 0.2008, 0.2088, 0.8531], ["O", 0.9204, 0.5629, 0.9261], ["P", 0.8759, 0.8301, 0.9509], ["O", 0.1902, 0.5298, 0.4791], ["O", 0.3635, 0.965, 0.8089], ["Sn", 0.747, 0.3805, 0.8207], ["O", 0.9864, 0.7952, 0.9327], ["O", 0.1823, 0.4939, 0.9346], ["O", 0.9438, 0.659, 0.7771], ["Sn", 0.1909, 0.9437, 0.8003], ["P", 0.5165, 0.7358, 0.5788], ["O", 0.5941, 0.7066, 0.5437], ["P", 0.5588, 0.6244, 0.45], ["P", 0.672, 0.1348, 0.9421], ["P", 0.7307, 0.1086, 0.7185], ["O", 0.4772, 0.8592, 0.8895], ["O", 0.9874, 0.0533, 0.5097], ["O", 0.0256, 0.461, 0.7432], ["O", 0.4306, 0.3041, 0.8154], ["P", 0.3911, 0.903, 0.4598], ["O", 0.0006, 0.131, 0.8603], ["O", 0.8613, 0.6895, 0.5329], ["O", 0.4357, 0.9735, 0.7477], ["O", 0.0273, 0.6662, 0.4926], ["O", 0.4461, 0.3471, 0.4048], ["O", 0.1144, 0.1932, 0.5412], ["O", 0.6493, 0.8348, 0.7257], ["P", 0.12, 0.1119, 0.8436], ["O", 0.5028, 0.1173, 0.79], ["O", 0.1107, 0.6429, 0.9804], ["O", 0.97, 0.0575, 0.93], ["O", 0.1296, 0.9446, 0.7467], ["O", 0.023, 0.4259, 0.5869], ["O", 0.5025, 0.5093, 0.5234], ["O", 0.7884, 0.346, 0.4832], ["O", 0.2422, 0.7931, 0.771], ["O", 0.7396, 0.7165, 0.7896], ["Sn", 0.8703, 0.044, 0.8864], ["O", 0.3696, 0.8767, 0.9766], ["P", 0.8416, 0.6564, 0.8047], ["O", 0.8889, 0.8935, 0.4087], ["P", 0.595, 0.4506, 0.8863], ["O", 0.2267, 0.7503, 0.9154], ["P", 0.2958, 0.1265, 0.9287], ["O", 0.3003, 0.0038, 0.4512], ["O", 0.8536, 0.9174, 0.8054], ["P", 0.7895, 0.2604, 0.5137], ["O", 0.3284, 0.0155, 0.9119], ["O", 0.3753, 0.406, 0.9803], ["O", 0.6792, 0.4144, 0.7699], ["O", 0.0952, 0.9492, 0.4445], ["O", 0.7059, 0.2412, 0.7311], ["O", 0.6392, 0.2404, 0.8226], ["O", 0.1825, 0.9916, 0.5291], ["O", 0.8366, 0.3845, 0.4077], ["O", 0.3983, 0.1862, 0.4402], ["O", 0.4544, 0.5512, 0.441], ["Sn", 0.7338, 0.8819, 0.7675], ["Sn", 0.2723, 0.8343, 0.5375], ["O", 0.8054, 0.9081, 0.9267], ["O", 0.9065, 0.6166, 0.7136], ["O", 0.5406, 0.5671, 0.9015], ["O", 0.1417, 0.9692, 0.9621], ["P", 0.8965, 0.0696, 0.4793], ["P", 0.1346, 0.4241, 0.4582], ["O", 0.0749, 0.7361, 0.7307], ["Sn", 0.0394, 0.3549, 0.5367], ["Sn", 0.8827, 0.4072, 0.9062], ["P", 0.1786, 0.0439, 0.4467], ["O", 0.6609, 0.7359, 0.9121], ["O", 0.9379, 0.1234, 0.4462], ["O", 0.1728, 0.9941, 0.8533], ["O", 0.4703, 0.1514, 0.8559], ["P", 0.9454, 0.7112, 0.7383], ["O", 0.3043, 0.7744, 0.6427], ["O", 0.3263, 0.1329, 0.9681], ["O", 0.0388, 0.4785, 0.4379], ["Sn", 0.0892, 0.6578, 0.9275], ["Sn", 0.6359, 0.4207, 0.4992], ["O", 0.5749, 0.9172, 0.7966]]}, "definitions": "The barrier for holes is the channel's valence edge less the insulator's, and that for electrons is the insulator's conduction edge less the channel's. By our own rule, the glass's valence edge passes over one filled level for every 20 anions, which in oxides usually puts it 0.2 to 0.7 eV under the highest, and with nitrogen can put it further. Its conduction edge passes over up to as many empty levels that are spread over fewer than ten atoms.", "notes_on_the_results": {"why_null": "Most of this design's stacks have no gap, so charge can cross their interfaces and pin the line-up. The mean barriers are left null, as are those of each stack with no gap."}, "run_times": ["r²SCAN and HSE06 on the channel's crystal in our DFT code (8 atoms): 28 s on 16 vCPUs (AMD EPYC).", "melt, quench and vibrations of the glass with PET-MAD, 6 runs (114 atoms): 1,634 to 2,052 s each on 4 vCPUs (AMD EPYC, Intel Xeon).", "r²SCAN relaxation of the glass in our DFT code, 6 runs (114 atoms): 377 to 1,208 s each on 16 vCPUs (AMD EPYC, Intel Xeon).", "levels of the glass in our DFT code, once with HSE06 and twice with dielectric-dependent PBE0, 6 runs (114 atoms): 309 to 858 s each on 16 vCPUs (AMD EPYC, Intel Xeon).", "melt and quench of the insulator on the channel with PET-MAD, 10 runs (254 atoms): 630 to 1,626 s each on 16 vCPUs (AMD EPYC, Intel Xeon).", "r²SCAN relaxation of the stack in our DFT code, 10 runs (254 atoms): 309 to 1,168 s each on 16 vCPUs (AMD EPYC, Intel Xeon)."]}